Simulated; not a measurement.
{"formula": "Li3SbSe4", "space_group": "I-42m", "property": "spin–orbit splittings at the band edges", "method": {"name": "r²SCAN with spin–orbit coupling", "program": "dft", "known_error": "In our tests on 11 semiconductors with no atom heavier than tellurium, r²SCAN's split-off energies were typically 5% under the measured ones (in Carrier and Wei, arXiv:cond-mat/0403409), while its gaps are usually too narrow, and its spin splittings have had only one test against measurement (Sakano et al., arXiv:1205.3005)."}, "notes": ["The bands, and so the gap, were made self-consistent with spin–orbit coupling, with no atom moved.", "Coordinates of k are in the reciprocal axes of the conventional cell.", "The remaining notes are on the crystal's structure and ground state.", "The gap in r²SCAN+rVV10 is typically 20 to 30% too narrow, by our tests.", "With spin–orbit coupling a gap in r²SCAN+rVV10 is usually too narrow, so it needn't be nearer the real one than the gap without."], "values": {"r²SCAN_gap_without_the_coupling_eV": 1.85, "r²SCAN_gap_with_the_coupling_eV": 1.75, "valence_top_at": "Γ", "conduction_bottom_at": "zone-boundary point k = (0.5, 0.5, 0)", "valence_split_off_energy_eV": 0.38, "valence_spin_splitting_meV": 0, "valence_spin_splitting_coefficient_α_eV_Å": "under 0.05", "conduction_spin_splitting_meV": 0, "conduction_spin_splitting_coefficient_α_eV_Å": 0.12}, "structure": {"cell": {"a": 5.933, "c": 11.286}, "sites": [["Li", "2a", 0, 0, 0], ["Li", "4d", 0, 0.5, 0.25], ["Sb", "2b", 0, 0, 0.5], ["Se", "8i", 0.2417, 0.2417, 0.3713]], "relaxed_in": "r²SCAN+rVV10", "starting_structure": "a calculated one, made by putting other elements into a structure from the Materials Project or the Crystallography Open Database and relaxing it with the learned potential PET-OMat"}, "ground_state": {"method": "r²SCAN+rVV10", "program": "dft", "energy_above_hull_meV_per_atom": 14, "magnetic_order": "none"}, "notes_on_the_results": {"notes": ["Without the coupling, the valence edge at Γ has three levels within 43 meV. With it, the second pair of levels there lies 33 meV lower than the first, and the third 394 meV lower. That fits one threefold level which the crystal field has split, with a split-off energy of 376 meV, though the levels' orbitals weren't examined.", "Without the coupling, the conduction edge isn't a threefold level that lies clear of the other bands, so it gets no split-off energy.", "Spins at the valence edge: the band's two branches lie within 1 meV of each other. Near Γ they have no splitting that is linear in k, or one with a coefficient under 0.05 eV Å. The fit gives about 0.033, which is too small to be resolved here.", "Spins at the conduction edge: the band's two branches lie within 1 meV of each other. Near the zone-boundary point k = (0.5, 0.5, 0) they part by 2αk, with a linear coefficient α of 0.12 eV Å along [1 1 0] and next to nothing across it. The spins keep mostly to one axis, along [1 −1 0]. Their component along it makes up 97% of their squared length, with each direction of k weighted by its splitting squared. The points that are equivalent to it, or nearly, have other axes, and over them all the share is 50%. Rashba's pattern makes up 33% of the spins' squared length, with the same weights."]}, "run_times": {"this_property": ["r²SCAN single point, 2 runs (8 atoms): 10 s (75 k-points) and 12 s (200 k-points) on 4 vCPUs (Intel Xeon).", "r²SCAN single point with band energies, 2 runs (8 atoms, 75 k-points): 18 s (bands at 15 k-points) and 22 s (bands at 50 k-points) on 4 vCPUs (Intel Xeon).", "r²SCAN+SOC single point with band energies (8 atoms, 75 k-points, with a search for the band edges over many further k-points): 37 s on 16 vCPUs (Intel Xeon).", "Together these used 14 vCPU-minutes."]}}